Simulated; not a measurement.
{"pair": "As–Sr", "atomic_numbers": [33, 38], "series": ["Short-range repulsion between As and another atom", "Short-range repulsion between Sr and another atom"], "about": "The energy of two neutral atoms as they're pushed together, over that of the separate atoms in the same method. It sets how an ion scatters and slows in plasma etching, sputtering and implantation. Each value is that of the lowest electronic state found with the nuclei at rest. A real collision can be too fast to stay in that state, and can eject electrons, and in a solid the neighbours change the last few eV.", "method": "All-electron calculations in PySCF, spin-unrestricted, with scalar relativity (spin-free X2C), Gaussian nuclei, density fitting and no spin–orbit coupling. The basis is Dyall's uncontracted all-electron triple-zeta one, to which we added even-tempered diffuse functions, and d and f functions in its gaps. It has no counterpoise correction. Of the functionals, r²SCAN is the main one, and only ωB97M-V has a term for dispersion.", "search": "At each distance r²SCAN searched the spins and the numbers of filled σ, π, δ and φ orbitals, in the like double-zeta basis, with real orbitals and the symmetry C2v. It moved one electron at a time, tried the neighbouring distances' configurations and orbitals, and tried opposite spins on the two atoms. The other methods ranked up to twelve of its configurations within 2 eV of its lowest, in that basis. Its own lowest few and each of theirs were then run in the triple-zeta basis, where each method gives its lowest. They all start from r²SCAN's orbitals, so they can miss a state that it puts higher or lacks, as where Hartree–Fock would part the two spins further, or slide into another of the same symmetry. No solution's stability was tested, so one may be a saddle point, and too high. For each free atom, up to eight within 2 eV were run in every method. A d-block atom was also run from every high-spin filling of its s and d orbitals, and of their hybrids. Under about 100 eV, Hartree–Fock then made a like search of its own for the pair, and gives the lower of its two results. MP2 and CCSD(T) weren't run on that search's states.", "correlated_methods": "CCSD(T) is unrestricted MP2 in the triple-zeta basis, plus the difference between CCSD(T) and MP2 in the double-zeta one, without its highest empty orbitals. For the pair it's the lowest over the configurations that are lowest in r²SCAN, ωB97M-V or MP2. A run with an amplitude over 0.6 has broken down, and isn't counted, for the pair or for an atom. CCSD(T) also needs the same Hartree–Fock determinant in both bases. So under 100 eV it isn't given where a jump in the difference between their MP2 correlation energies suggests otherwise, as at about 0.2% of points. MP2 and CCSD(T) correlate the outer 25 of the 71 electrons, and are given only at distances where a gap still lies between those and the rest. In MP2 tests of four heavy pairs that freeze shallow shells, that raised the repulsion by up to 4% at 20 to 110 eV, and by up to 16% at a few eV.", "formulas": "ZBL, Kr–C and Molière aren't calculations of this pair. They're the general screened Coulomb formulas that simulators of sputtering and implantation use, with the last two on Firsov's screening length, as in SDTrimSP's manual (Mutzke et al., report IPP 2019-02).", "numerical_checks": "A sample of 89 pairs was searched again, about twice as widely. Atoms with open d shells are the hardest to search, and there is one such atom in 39 of those pairs, and two in 14. Of the sample's 1845 distances, the second search was over 0.05 eV lower at 5 (at worst by 0.08 eV, for Mg–La at 2.2 Å, or 4% of its energy of 2.11 eV), and the first at 4 (at worst by 0.12 eV, for Br–Zr at 2 Å, or 7.1% of its energy of -1.67 eV). At 24 test geometries of 12 pairs, a much finer grid, exact integrals on the same density, and dropping fewer nearly dependent functions each moved r²SCAN's repulsion by at most 0.004 eV, and at most 0.7%.", "lab_check": "This sort of pair hasn't been checked against measurements, which we have only for pairs of noble gases. Pairs of noble gases missed our check against 26 curves of 14 pairs, which were fitted to the scattering of fast beams between 1954 and 1974, and mostly come from one review (Leonas, Sov. Phys. Usp. 15, 266 (1973)). At the middles of those curves, from 0.4 to 78 eV, r²SCAN's closest approach is off by a mean 5.4% (the mark was 5%, the signed mean is +3.7% and the worst 13%), CCSD(T)'s by 5.4% and the ZBL formula's by 9.7%. In its changes between pairs, of a mean 0.61 Å, r²SCAN is off by 21% (the mark was a third), with the right sign in 219 of the 222 over 0.1 Å.", "free_atoms_in_r²SCAN": {"As": {"spin": 3, "highest_filled_level_eV": -6.31}, "Sr": {"spin": 0, "highest_filled_level_eV": -3.58}}, "energies_eV": [{"distance_Å": 0.3, "r²SCAN": 8051.1, "LDA": 8031.8, "PBE0": 8046.5, "ωB97M-V": 8051.8, "Hartree–Fock": 8059.5, "ZBL": 8146.1, "Kr–C": 7976.9, "Molière": 8338.1}, {"distance_Å": 0.35, "r²SCAN": 5434.9, "LDA": 5418.9, "PBE0": 5432.8, "ωB97M-V": 5437.0, "Hartree–Fock": 5448.2, "ZBL": 5489.9, "Kr–C": 5390.4, "Molière": 5875.9}, {"distance_Å": 0.4, "r²SCAN": 3778.4, "LDA": 3764.6, "PBE0": 3776.3, "ωB97M-V": 3780.4, "Hartree–Fock": 3789.3, "MP2": 3786.1, "CCSD(T)": 3786.6, "ZBL": 3827.3, "Kr–C": 3758.6, "Molière": 4273.6}, {"distance_Å": 0.45, "r²SCAN": 2696.7, "LDA": 2685.2, "PBE0": 2694.7, "ωB97M-V": 2698.3, "Hartree–Fock": 2705.2, "MP2": 2702.5, "CCSD(T)": 2703.0, "ZBL": 2741.7, "Kr–C": 2687.6, "Molière": 3179.4}, {"distance_Å": 0.5, "r²SCAN": 1992.8, "LDA": 1983.2, "PBE0": 1991.4, "ωB97M-V": 1994.4, "Hartree–Fock": 2000.8, "MP2": 1997.9, "CCSD(T)": 1998.5, "ZBL": 2008.2, "Kr–C": 1962.5, "Molière": 2405.2}, {"distance_Å": 0.6, "r²SCAN": 1103.9, "LDA": 1097.4, "PBE0": 1103.5, "ωB97M-V": 1105.8, "Hartree–Fock": 1110.2, "MP2": 1106.9, "CCSD(T)": 1107.5, "ZBL": 1134.9, "Kr–C": 1100.5, "Molière": 1425.9}, {"distance_Å": 0.7, "r²SCAN": 620.7, "LDA": 616.0, "PBE0": 620.7, "ωB97M-V": 622.3, "Hartree–Fock": 625.8, "MP2": 622.0, "CCSD(T)": 622.7, "ZBL": 675.9, "Kr–C": 650.2, "Molière": 873.1}, {"distance_Å": 0.8, "r²SCAN": 375.0, "LDA": 371.4, "PBE0": 375.3, "ωB97M-V": 376.6, "Hartree–Fock": 380.2, "MP2": 376.0, "CCSD(T)": 376.8, "ZBL": 418.4, "Kr–C": 399.4, "Molière": 546.6}, {"distance_Å": 0.9, "r²SCAN": 239.9, "LDA": 236.9, "PBE0": 240.3, "ωB97M-V": 241.4, "Hartree–Fock": 245.3, "MP2": 241.0, "CCSD(T)": 241.8, "ZBL": 267.0, "Kr–C": 252.7, "Molière": 347.8}, {"distance_Å": 1.0, "r²SCAN": 158.7, "LDA": 156.0, "PBE0": 159.1, "ωB97M-V": 160.1, "Hartree–Fock": 164.1, "MP2": 159.7, "CCSD(T)": 160.6, "ZBL": 174.7, "Kr–C": 163.4, "Molière": 224.1}, {"distance_Å": 1.1, "r²SCAN": 106.4, "LDA": 104.0, "PBE0": 106.8, "ωB97M-V": 107.7, "Hartree–Fock": 111.4, "MP2": 107.3, "CCSD(T)": 108.1, "ZBL": 116.7, "Kr–C": 107.4, "Molière": 145.9}, {"distance_Å": 1.2, "r²SCAN": 71.32, "LDA": 69.06, "PBE0": 71.64, "ωB97M-V": 72.35, "Hartree–Fock": 75.84, "MP2": 72.08, "CCSD(T)": 72.78, "ZBL": 79.49, "Kr–C": 71.56, "Molière": 95.77}, {"distance_Å": 1.3, "r²SCAN": 47.73, "LDA": 45.78, "PBE0": 48.04, "ωB97M-V": 48.67, "Hartree–Fock": 51.87, "MP2": 48.51, "CCSD(T)": 49.1, "ZBL": 55.07, "Kr–C": 48.15, "Molière": 63.31}, {"distance_Å": 1.4, "r²SCAN": 32.0, "LDA": 30.31, "PBE0": 32.3, "ωB97M-V": 32.86, "Hartree–Fock": 35.78, "MP2": 32.79, "CCSD(T)": 33.29, "ZBL": 38.76, "Kr–C": 32.67, "Molière": 42.1}, {"distance_Å": 1.5, "r²SCAN": 21.52, "LDA": 20.05, "PBE0": 21.81, "ωB97M-V": 22.31, "Hartree–Fock": 24.99, "MP2": 22.32, "CCSD(T)": 22.73, "ZBL": 27.67, "Kr–C": 22.31, "Molière": 28.14}, {"distance_Å": 1.6, "r²SCAN": 14.5, "LDA": 13.21, "PBE0": 14.79, "ωB97M-V": 15.24, "Hartree–Fock": 17.72, "MP2": 15.31, "CCSD(T)": 15.65, "ZBL": 20.02, "Kr–C": 15.32, "Molière": 18.89}, {"distance_Å": 1.8, "r²SCAN": 6.081, "LDA": 5.181, "PBE0": 6.462, "ωB97M-V": 6.913, "Hartree–Fock": 9.292, "MP2": 7.177, "CCSD(T)": 7.381, "ZBL": 10.85, "Kr–C": 7.315, "Molière": 8.61}, {"distance_Å": 2.0, "r²SCAN": 1.869, "LDA": 1.159, "PBE0": 2.247, "ωB97M-V": 2.679, "Hartree–Fock": 4.94, "MP2": 2.856, "CCSD(T)": 3.08, "ZBL": 6.116, "Kr–C": 3.542, "Molière": 3.974}, {"distance_Å": 2.2, "r²SCAN": -0.12, "LDA": -0.685, "PBE0": 0.244, "ωB97M-V": 0.62, "Hartree–Fock": 2.584, "MP2": 0.877, "CCSD(T)": 0.97, "ZBL": 3.557, "Kr–C": 1.733, "Molière": 1.852}, {"distance_Å": 2.4, "r²SCAN": -0.919, "LDA": -1.461, "PBE0": -0.61, "ωB97M-V": -0.227, "Hartree–Fock": 1.132, "MP2": -0.042, "CCSD(T)": -0.056, "ZBL": 2.12, "Kr–C": 0.855, "Molière": 0.871}], "closest_approach": {"about": "The turning point of a head-on collision with that energy in the centre-of-mass frame, by interpolating each method's energies.", "values": [{"energy_eV": 1, "distance_Å": {"r²SCAN": 2.068, "LDA": 2.012, "PBE0": 2.104, "ωB97M-V": 2.149, "MP2": 2.184, "CCSD(T)": 2.196, "ZBL": 2.704, "Kr–C": 2.356, "Molière": 2.363}, "formulas'_errors_in_%_of_r²SCAN's_distance": {"ZBL": 30.7, "Kr–C": 13.9, "Molière": 14.3}, "of_the_methods_but_Hartree–Fock": {"spread_in_%_of_r²SCAN's_distance": 8.9, "against_ZBL": "all stop the atoms closer together"}}, {"energy_eV": 3, "distance_Å": {"r²SCAN": 1.93, "LDA": 1.89, "PBE0": 1.952, "ωB97M-V": 1.979, "Hartree–Fock": 2.157, "MP2": 1.99, "CCSD(T)": 2.005, "ZBL": 2.265, "Kr–C": 2.046, "Molière": 2.073}, "formulas'_errors_in_%_of_r²SCAN's_distance": {"ZBL": 17.3, "Kr–C": 6.0, "Molière": 7.4}, "of_the_methods_but_Hartree–Fock": {"spread_in_%_of_r²SCAN's_distance": 6.0, "against_ZBL": "all stop the atoms closer together"}}, {"energy_eV": 10, "distance_Å": {"r²SCAN": 1.689, "LDA": 1.664, "PBE0": 1.698, "ωB97M-V": 1.709, "Hartree–Fock": 1.777, "MP2": 1.715, "CCSD(T)": 1.721, "ZBL": 1.828, "Kr–C": 1.715, "Molière": 1.762}, "formulas'_errors_in_%_of_r²SCAN's_distance": {"ZBL": 8.2, "Kr–C": 1.5, "Molière": 4.3}, "of_the_methods_but_Hartree–Fock": {"spread_in_%_of_r²SCAN's_distance": 3.4, "against_ZBL": "all stop the atoms closer together"}}, {"energy_eV": 30, "distance_Å": {"r²SCAN": 1.416, "LDA": 1.402, "PBE0": 1.419, "ωB97M-V": 1.423, "Hartree–Fock": 1.449, "MP2": 1.423, "CCSD(T)": 1.427, "ZBL": 1.476, "Kr–C": 1.422, "Molière": 1.484}, "formulas'_errors_in_%_of_r²SCAN's_distance": {"ZBL": 4.2, "Kr–C": 0.4, "Molière": 4.8}, "of_the_methods_but_Hartree–Fock": {"spread_in_%_of_r²SCAN's_distance": 1.7, "against_ZBL": "all stop the atoms closer together"}}, {"energy_eV": 100, "distance_Å": {"r²SCAN": 1.116, "LDA": 1.11, "PBE0": 1.117, "ωB97M-V": 1.119, "Hartree–Fock": 1.128, "MP2": 1.118, "CCSD(T)": 1.12, "ZBL": 1.14, "Kr–C": 1.117, "Molière": 1.19}, "formulas'_errors_in_%_of_r²SCAN's_distance": {"ZBL": 2.2, "Kr–C": 0.2, "Molière": 6.6}, "of_the_methods_but_Hartree–Fock": {"spread_in_%_of_r²SCAN's_distance": 0.9, "against_ZBL": "all stop the atoms closer together"}}, {"energy_eV": 300, "distance_Å": {"r²SCAN": 0.849, "LDA": 0.846, "PBE0": 0.849, "ωB97M-V": 0.85, "Hartree–Fock": 0.853, "MP2": 0.85, "CCSD(T)": 0.85, "ZBL": 0.873, "Kr–C": 0.862, "Molière": 0.933}, "formulas'_errors_in_%_of_r²SCAN's_distance": {"ZBL": 2.9, "Kr–C": 1.5, "Molière": 10.0}, "of_the_methods_but_Hartree–Fock": {"spread_in_%_of_r²SCAN's_distance": 0.5, "against_ZBL": "all stop the atoms closer together"}}, {"energy_eV": 1000, "distance_Å": {"r²SCAN": 0.617, "LDA": 0.616, "PBE0": 0.617, "ωB97M-V": 0.617, "Hartree–Fock": 0.618, "MP2": 0.617, "CCSD(T)": 0.617, "ZBL": 0.624, "Kr–C": 0.618, "Molière": 0.672}, "formulas'_errors_in_%_of_r²SCAN's_distance": {"ZBL": 1.1, "Kr–C": 0.1, "Molière": 8.9}, "of_the_methods_but_Hartree–Fock": {"spread_in_%_of_r²SCAN's_distance": 0.3, "against_ZBL": "all stop the atoms closer together"}}, {"energy_eV": 3000, "distance_Å": {"r²SCAN": 0.4337, "LDA": 0.433, "PBE0": 0.4335, "ωB97M-V": 0.4337, "Hartree–Fock": 0.4341, "MP2": 0.4339, "CCSD(T)": 0.4339, "ZBL": 0.4361, "Kr–C": 0.4332, "Molière": 0.4602}, "formulas'_errors_in_%_of_r²SCAN's_distance": {"ZBL": 0.6, "Kr–C": -0.1, "Molière": 6.1}, "of_the_methods_but_Hartree–Fock": {"spread_in_%_of_r²SCAN's_distance": 0.2, "against_ZBL": "all stop the atoms closer together"}}]}, "momentum_transfer_cross_section": {"about": "The classical scattering integral of 1 − cos θ over the impact area, at that energy in the centre-of-mass frame, by our own quadrature. A calculated curve counts only where it's positive, so the pair's attraction is left out. The nuclear stopping is the energy that the moving atom loses to one at rest, integrated over the impact area, and so is that area times half its loss in a head-on collision. It's for the elements' mean masses, and leaves out electronic stopping.", "values": [{"energy_eV": 100, "area_Å²": {"r²SCAN": 4.58, "LDA": 4.52, "PBE0": 4.58, "ωB97M-V": 4.6, "MP2": 4.59, "CCSD(T)": 4.6, "ZBL": 4.77, "Kr–C": 4.55, "Molière": 5.09}, "formulas'_errors_in_%_of_r²SCAN's_area": {"ZBL": 4.2, "Kr–C": -0.5, "Molière": 11.2}, "nuclear_stopping": {"As on Sr": {"energy_in_the_laboratory_eV": 186, "eV_Å²": {"r²SCAN": 422.0, "ZBL": 440.0}}, "Sr on As": {"energy_in_the_laboratory_eV": 217, "eV_Å²": {"r²SCAN": 493.0, "ZBL": 514.0}}}}, {"energy_eV": 300, "area_Å²": {"r²SCAN": 2.75, "LDA": 2.74, "PBE0": 2.76, "ωB97M-V": 2.76, "MP2": 2.76, "CCSD(T)": 2.76, "ZBL": 2.87, "Kr–C": 2.8, "Molière": 3.24}, "formulas'_errors_in_%_of_r²SCAN's_area": {"ZBL": 4.3, "Kr–C": 1.5, "Molière": 17.6}, "nuclear_stopping": {"As on Sr": {"energy_in_the_laboratory_eV": 557, "eV_Å²": {"r²SCAN": 762.0, "ZBL": 795.0}}, "Sr on As": {"energy_in_the_laboratory_eV": 651, "eV_Å²": {"r²SCAN": 891.0, "ZBL": 930.0}}}}, {"energy_eV": 1000, "area_Å²": {"r²SCAN": 1.46, "LDA": 1.45, "PBE0": 1.46, "ωB97M-V": 1.46, "MP2": 1.46, "CCSD(T)": 1.46, "ZBL": 1.52, "Kr–C": 1.49, "Molière": 1.77}, "formulas'_errors_in_%_of_r²SCAN's_area": {"ZBL": 4.4, "Kr–C": 2.3, "Molière": 21.4}, "nuclear_stopping": {"As on Sr": {"energy_in_the_laboratory_eV": 1855, "eV_Å²": {"r²SCAN": 1350.0, "ZBL": 1400.0}}, "Sr on As": {"energy_in_the_laboratory_eV": 2169, "eV_Å²": {"r²SCAN": 1570.0, "ZBL": 1640.0}}}}, {"energy_eV": 3000, "area_Å²": {"r²SCAN": 0.771, "LDA": 0.768, "PBE0": 0.77, "ωB97M-V": 0.771, "MP2": 0.772, "CCSD(T)": 0.772, "ZBL": 0.779, "Kr–C": 0.767, "Molière": 0.892}, "formulas'_errors_in_%_of_r²SCAN's_area": {"ZBL": 1.1, "Kr–C": -0.4, "Molière": 15.7}, "nuclear_stopping": {"As on Sr": {"energy_in_the_laboratory_eV": 5565, "eV_Å²": {"r²SCAN": 2130.0, "ZBL": 2150.0}}, "Sr on As": {"energy_in_the_laboratory_eV": 6508, "eV_Å²": {"r²SCAN": 2490.0, "ZBL": 2520.0}}}}]}, "electronic_states": {"about": "In r²SCAN. The screening is the energy as a share of the bare nuclei's repulsion. The spin is the excess of electrons with one spin over those with the other, or 2S. Where S² is well over S(S + 1), the determinant mixes several spin states, and its spin needn't be the true ground state's. Other methods' spins are given where their lowest configuration's differs. A dipole is positive if the second atom's end is. The next configuration's energy is over the lowest's, and is given only where one that was run lies within 1 eV. It has to differ in its numbers of σ, π, δ or φ electrons, or of doubly filled orbitals.", "values": [{"distance_Å": 0.3, "screening": 0.134, "electrons": "28 σ, 31 π, 12 δ", "spin": 1, "S²": 0.75, "highest_filled_level_eV": -3.84, "dipole_D": 0.94, "starts_tried": 9}, {"distance_Å": 0.35, "screening": 0.105, "electrons": "28 σ, 31 π, 12 δ", "spin": 1, "S²": 0.75, "highest_filled_level_eV": -3.31, "dipole_D": -0.92, "starts_tried": 11}, {"distance_Å": 0.4, "screening": 0.0837, "electrons": "28 σ, 31 π, 12 δ", "spin": 1, "S²": 1.32, "highest_filled_level_eV": -2.73, "dipole_D": 1.09, "spin_in_other_methods": {"Hartree–Fock": 3}, "next_configuration_eV": 0.07, "starts_tried": 14}, {"distance_Å": 0.45, "screening": 0.0672, "electrons": "28 σ, 31 π, 12 δ", "spin": 1, "S²": 0.75, "highest_filled_level_eV": -3.32, "dipole_D": 2.17, "starts_tried": 16}, {"distance_Å": 0.5, "screening": 0.0552, "electrons": "28 σ, 31 π, 12 δ", "spin": 1, "S²": 0.75, "highest_filled_level_eV": -4.02, "dipole_D": 1.85, "starts_tried": 15}, {"distance_Å": 0.6, "screening": 0.0367, "electrons": "30 σ, 31 π, 10 δ", "spin": 3, "S²": 3.76, "highest_filled_level_eV": -3.32, "dipole_D": 2.75, "next_configuration_eV": 0.47, "starts_tried": 16}, {"distance_Å": 0.7, "screening": 0.0241, "electrons": "30 σ, 32 π, 9 δ", "spin": 1, "S²": 0.75, "highest_filled_level_eV": -4.02, "dipole_D": 3.3, "spin_in_other_methods": {"Hartree–Fock": 3}, "next_configuration_eV": 0.24, "starts_tried": 19}, {"distance_Å": 0.8, "screening": 0.0166, "electrons": "30 σ, 32 π, 9 δ", "spin": 1, "S²": 0.75, "highest_filled_level_eV": -3.48, "dipole_D": 3.59, "next_configuration_eV": 1.0, "starts_tried": 16}, {"distance_Å": 0.9, "screening": 0.012, "electrons": "30 σ, 32 π, 9 δ", "spin": 1, "S²": 0.75, "highest_filled_level_eV": -2.98, "dipole_D": 3.79, "starts_tried": 14}, {"distance_Å": 1.0, "screening": 0.00879, "electrons": "30 σ, 32 π, 9 δ", "spin": 1, "S²": 0.75, "highest_filled_level_eV": -2.48, "dipole_D": 3.91, "next_configuration_eV": 0.77, "starts_tried": 14}, {"distance_Å": 1.1, "screening": 0.00648, "electrons": "30 σ, 32 π, 9 δ", "spin": 1, "S²": 0.75, "highest_filled_level_eV": -2.04, "dipole_D": 4.01, "next_configuration_eV": 0.15, "starts_tried": 13}, {"distance_Å": 1.2, "screening": 0.00474, "electrons": "31 σ, 32 π, 8 δ", "spin": 1, "S²": 0.75, "highest_filled_level_eV": -2.99, "dipole_D": 0.77, "next_configuration_eV": 0.38, "starts_tried": 8}, {"distance_Å": 1.3, "screening": 0.00344, "electrons": "31 σ, 32 π, 8 δ", "spin": 1, "S²": 0.75, "highest_filled_level_eV": -3.0, "dipole_D": 0.99, "next_configuration_eV": 0.81, "starts_tried": 8}, {"distance_Å": 1.4, "screening": 0.00248, "electrons": "31 σ, 32 π, 8 δ", "spin": 1, "S²": 0.75, "highest_filled_level_eV": -3.03, "dipole_D": 1.08, "starts_tried": 8}, {"distance_Å": 1.5, "screening": 0.00179, "electrons": "31 σ, 32 π, 8 δ", "spin": 1, "S²": 0.75, "highest_filled_level_eV": -3.06, "dipole_D": 0.89, "starts_tried": 8}, {"distance_Å": 1.6, "screening": 0.00128, "electrons": "31 σ, 32 π, 8 δ", "spin": 1, "S²": 0.75, "highest_filled_level_eV": -3.08, "dipole_D": 0.19, "starts_tried": 8}, {"distance_Å": 1.8, "screening": 0.000606, "electrons": "31 σ, 32 π, 8 δ", "spin": 1, "S²": 0.75, "highest_filled_level_eV": -3.24, "dipole_D": 3.23, "starts_tried": 11}, {"distance_Å": 2.0, "screening": 0.000207, "electrons": "31 σ, 32 π, 8 δ", "spin": 1, "S²": 0.76, "highest_filled_level_eV": -3.74, "dipole_D": 6.08, "starts_tried": 12}, {"distance_Å": 2.2, "screening": -1.47e-05, "electrons": "31 σ, 32 π, 8 δ", "spin": 1, "S²": 0.76, "highest_filled_level_eV": -3.66, "dipole_D": 8.12, "next_configuration_eV": 0.58, "starts_tried": 14}, {"distance_Å": 2.4, "screening": -0.000122, "electrons": "32 σ, 31 π, 8 δ", "spin": 1, "S²": 0.86, "highest_filled_level_eV": -3.7, "dipole_D": 6.9, "spin_in_other_methods": {"Hartree–Fock": 3}, "next_configuration_eV": 0.04, "starts_tried": 18}]}, "convergence_with_the_basis": [{"distance_Å": 0.45, "r²SCAN_eV": {"double_zeta": 2721.0, "triple_zeta": 2696.7, "quadruple_zeta": 2694.7}, "triple_over_quadruple_in_%": 0.1}, {"distance_Å": 0.9, "r²SCAN_eV": {"double_zeta": 241.1, "triple_zeta": 239.9, "quadruple_zeta": 239.1}, "triple_over_quadruple_in_%": 0.3}, {"distance_Å": 1.4, "r²SCAN_eV": {"double_zeta": 32.21, "triple_zeta": 32.0, "quadruple_zeta": 31.87}, "triple_over_quadruple_in_%": 0.4}, {"distance_Å": 2.0, "r²SCAN_eV": {"double_zeta": 1.885, "triple_zeta": 1.869, "quadruple_zeta": 1.838}, "triple_over_quadruple_in_%": 1.7}], "against_VASP": {"about": "How close VASP's PAW files can come. These are other runs than those above: r²SCAN without spin and with Fermi smearing of 0.3 eV, for the pair and its atoms, so that both codes treat spin and occupations alike. The values are free energies. VASP had its PBE-made files, a cubic box of 11 Å and the stated cutoff. Its error is against PySCF with all electrons, and includes those of its frozen cores, its overlapping spheres, its cutoff and its box, and that of PySCF's basis. The box's reached 3.5% in tests with Cs, at 3 eV. VASP's error is given as a percentage only where the all-electron repulsion is over 3 eV. A null is a run that didn't converge or finish, as VASP's may not where its spheres overlap far.", "values": [{"distance_Å": 1.0, "all_electrons_eV": 157.5, "VASP_eV": {"As and Sr_sv at 400 eV": 119.8, "As_d and Sr_sv at 400 eV": 205.9, "As_sv_GW and Sr_sv_GW at 900 eV": 206.4}, "error_in_%": {"As and Sr_sv at 400 eV": -24.0, "As_d and Sr_sv at 400 eV": 30.7, "As_sv_GW and Sr_sv_GW at 900 eV": 31.0}}, {"distance_Å": 1.1, "all_electrons_eV": 105.1, "VASP_eV": {"As and Sr_sv at 400 eV": 85.21, "As_d and Sr_sv at 400 eV": 132.8, "As_sv_GW and Sr_sv_GW at 900 eV": 126.5}, "error_in_%": {"As and Sr_sv at 400 eV": -18.9, "As_d and Sr_sv at 400 eV": 26.4, "As_sv_GW and Sr_sv_GW at 900 eV": 20.4}}, {"distance_Å": 1.2, "all_electrons_eV": 70.08, "VASP_eV": {"As and Sr_sv at 400 eV": 60.89, "As_d and Sr_sv at 400 eV": 85.32, "As_sv_GW and Sr_sv_GW at 900 eV": 78.19}, "error_in_%": {"As and Sr_sv at 400 eV": -13.1, "As_d and Sr_sv at 400 eV": 21.7, "As_sv_GW and Sr_sv_GW at 900 eV": 11.6}}, {"distance_Å": 1.3, "all_electrons_eV": 46.59, "VASP_eV": {"As and Sr_sv at 400 eV": 43.26, "As_d and Sr_sv at 400 eV": 54.42, "As_sv_GW and Sr_sv_GW at 900 eV": 49.33}, "error_in_%": {"As and Sr_sv at 400 eV": -7.2, "As_d and Sr_sv at 400 eV": 16.8, "As_sv_GW and Sr_sv_GW at 900 eV": 5.9}}, {"distance_Å": 1.4, "all_electrons_eV": 30.88, "VASP_eV": {"As and Sr_sv at 400 eV": 30.25, "As_d and Sr_sv at 400 eV": 34.56, "As_sv_GW and Sr_sv_GW at 900 eV": 31.76}, "error_in_%": {"As and Sr_sv at 400 eV": -2.0, "As_d and Sr_sv at 400 eV": 11.9, "As_sv_GW and Sr_sv_GW at 900 eV": 2.9}}, {"distance_Å": 1.5, "all_electrons_eV": 20.4, "VASP_eV": {"As and Sr_sv at 400 eV": 20.75, "As_d and Sr_sv at 400 eV": 21.97, "As_sv_GW and Sr_sv_GW at 900 eV": 20.69}, "error_in_%": {"As and Sr_sv at 400 eV": 1.7, "As_d and Sr_sv at 400 eV": 7.7, "As_sv_GW and Sr_sv_GW at 900 eV": 1.4}}, {"distance_Å": 1.6, "all_electrons_eV": 13.35, "VASP_eV": {"As and Sr_sv at 400 eV": 13.9, "As_d and Sr_sv at 400 eV": 13.99, "As_sv_GW and Sr_sv_GW at 900 eV": 13.45}, "error_in_%": {"As and Sr_sv at 400 eV": 4.1, "As_d and Sr_sv at 400 eV": 4.8, "As_sv_GW and Sr_sv_GW at 900 eV": 0.7}}, {"distance_Å": 1.8, "all_electrons_eV": 5.037, "VASP_eV": {"As and Sr_sv at 400 eV": 5.381, "As_d and Sr_sv at 400 eV": 5.247, "As_sv_GW and Sr_sv_GW at 900 eV": 5.08}, "error_in_%": {"As and Sr_sv at 400 eV": 6.8, "As_d and Sr_sv at 400 eV": 4.2, "As_sv_GW and Sr_sv_GW at 900 eV": 0.9}}, {"distance_Å": 2.0, "all_electrons_eV": 0.856, "VASP_eV": {"As and Sr_sv at 400 eV": 1.012, "As_d and Sr_sv at 400 eV": 0.993, "As_sv_GW and Sr_sv_GW at 900 eV": 0.91}}, {"distance_Å": 2.2, "all_electrons_eV": -1.26, "VASP_eV": {"As and Sr_sv at 400 eV": -1.176, "As_d and Sr_sv at 400 eV": -1.173, "As_sv_GW and Sr_sv_GW at 900 eV": -1.204}}]}, "run_times": ["a free atom's levels in PySCF, in r²SCAN and then Hartree–Fock, to choose its frozen core, 2 runs (1 atoms): 3 s each on 16 vCPUs (AMD EPYC, Intel Xeon).", "all-electron runs of a free atom in PySCF: a search of its configurations in r²SCAN, and then LDA, PBE0, ωB97M-V, Hartree–Fock, MP2 and CCSD(T), 2 runs (1 atoms): 27 to 34 s each on 16 vCPUs (AMD EPYC, Intel Xeon).", "all-electron runs of the pair at each distance in PySCF: a search of its configurations in r²SCAN, and then LDA, PBE0, ωB97M-V, Hartree–Fock, MP2 and CCSD(T) (2 atoms): 2,406 s on 32 vCPUs (Intel Xeon).", "a search of the pair's configurations, in all-electron Hartree–Fock in PySCF (2 atoms): 1,249 s on 16 vCPUs (AMD EPYC).", "all-electron r²SCAN single points without spin in PySCF, of the pair and its atoms (2 atoms): 119 s on 16 vCPUs (AMD EPYC)."]}